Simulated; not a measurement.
{"formula": "HfV2O7", "space_group": "Pa-3", "property": "doping limits", "method": {"name": "r²SCAN supercells of the charged native defects, at one k-point, corrected for their size, and set against HSE06's band edges", "program": "VASP 6.6.1, with our DFT code for the band edges and the permittivity, and pydefect 0.10.1 for the correction", "known_error": "Where two crystals' limits differed by 0.75 eV or more, the one with the lower value had reached the higher measured carrier density in 26 of 26 p-type pairs, mostly against three oxides, and 36 of 47 n-type ones, and in wide gaps the limits can be too hopeful by 0.7 eV or more."}, "notes": ["A limit is the Fermi level at which the first of these native defects costs nothing, and says nothing of whether a dopant dissolves or is shallow.", "The remaining notes are on the crystal's structure and ground state.", "In our tests on thirteen oxides of pentavalent V, the gap in r²SCAN was from 13% narrower than the measured one to 30% wider, and more often wider."], "caution": "Some of these results are doubtful; see the notes after them.", "values": {"host_band_gap_eV": 4.14, "p_type_limit_above_valence_band_eV": null, "n_type_limit_below_conduction_band_eV": 0.1, "growth_for_these_limits": "the best for each doping", "are_only_lower_bounds": true}, "structure": {"cell": {"a": 8.874}, "sites": [["Hf", "4a", 0, 0, 0], ["V", "8c", 0.3854, 0.3854, 0.3854], ["O", "4b", 0.5, 0.5, 0.5], ["O", "24d", 0.0634, 0.7039, 0.4078]], "relaxed_in": "r²SCAN", "starting_structure": "a calculated one from the Materials Project"}, "ground_state": {"method": "r²SCAN", "program": "our DFT code", "energy_above_hull_meV_per_atom": 0, "magnetic_order": "none"}, "notes_on_the_results": {"notes": ["The limits are from vacancies of Hf, V and O; the vacancy of a whole V₂O₇ ion; interstitial Hf, V and O; the antisites O on Hf, O on V, Hf on O, V on O, V on Hf and Hf on V. Net charges are in brackets, with any spin. With its electrons paired, each is taken at its usual charges, or, if it has none, at growing charges of both signs, up to one that is too great for it, and beyond 4 only as far as its ions' full charges lead. Unpaired electrons are tried where one of those states has a level for them. A listed state needn't be the defect's stable one anywhere in the gap, and at a high charge may include carriers that the host traps beside it. No molecular ion was calculated as an interstitial. The supercell has 80 atoms, and its images lie 12.6 Å apart. There, at one mean-value k-point, away from Γ, VASP relaxed 102 defect structures with PBEsol, and then, with r²SCAN, each defect's best at each charge that it held. A relaxation stops, often at its first step in the second functional, once it is predicted to gain under 4 meV more in the first or 8 meV in the second, and that gain is counted. One that runs out of steps may have up to 50 meV left. The size correction (after Kumagai and Oba) uses a static permittivity of 14.4.", "Aligned by the mean electrostatic potential, HSE06's valence-band top lies 0.68 eV below r²SCAN's, and its conduction-band bottom 0.47 eV above r²SCAN's, whose gap is 3.00 eV with the supercell's settings. These values leave out spin–orbit coupling, which hardly changes the ground state's gap. HSE06 can make a gap this wide too narrow, and both limits too hopeful. In our tests the limits were up to 0.7 eV too hopeful in main-group oxides and nitrides, and the gaps fell shortest in salts, while those of titanates and a tantalate were about right. The chemical potentials are bounded by the crystal's competing phases, calculated in our DFT code with r²SCAN at 0 K, and by O₂ at 1000 K and 1 bar, with free energies from CODATA and the NIST-JANAF tables. Any lower form of its own formula is ignored.", "p-type limit: not settled, since a calculation gave no energy for interstitial V (5+), which might pin first. The structures that did settle put it at 1.54 eV or more, counted from the valence-band top into the gap. With the Fermi level at that value, V on Hf (+) and the O vacancy (2+) cost nothing. This is with chemical potentials, counted from the elements at 0 K, of −9.61 eV for Hf, −5.93 eV for V and −1.10 eV for O, in equilibrium with O₂ gas at 1000 K and 1 bar.", "In that growth, with the Fermi level at the valence-band top, the formation energies, in the order in which the donors would pin it, are −1.54 eV for V on Hf (+), −3.08 eV for the O vacancy (2+), −5.49 eV for interstitial Hf (4+), −5.40 eV for the V₂O₇ vacancy (4+), −7.09 eV for V on O (6+, spin 1/2), −6.36 eV for Hf on O (6+), −3.16 eV for interstitial Hf (3+, spin 1/2), −7.06 eV for V on O (7+), −4.71 eV for Hf on O (5+, spin 1/2), −4.44 eV for V on O (5+, spin 1), −3.14 eV for V on O (4+, spin 3/2), −1.83 eV for Hf on O (4+), 0.03 eV for V on O (3+, spin 2), 0.09 eV for the O vacancy (+, spin 1/2), 0.72 eV for Hf on O (3+, spin 1/2), 2.09 eV for V on O (2+, spin 3/2), 5.10 eV for O on V (4+, spin 3/2), 4.86 eV for O on V (3+, spin 1), 3.50 eV for Hf on O (2+, spin 1), 5.95 eV for O on V (2+, spin 1/2), 5.40 eV for V on O (+, spin 2), 6.68 eV for Hf on O (+, spin 1/2), 7.41 eV for O on V (+, spin 1) and 8.85 eV for O on Hf (+, spin 3/2). Where a defect costs more at a greater charge, by these energies it never takes that charge with the Fermi level in the gap. V on Hf (+) has 6 O at 1.88 Å, where Hf had 6 O at 2.06 Å.", "n-type limit: 0.10 eV, counted from the conduction-band bottom into the gap. With the Fermi level there, interstitial O (2−) costs nothing. By HSE06's edges that is too near the edge to tell whether n-type doping is hindered. This is in the growth that favours n-type doping most, with chemical potentials, counted from the elements at 0 K, of −7.43 eV for Hf, −3.91 eV for V and −1.99 eV for O, in equilibrium with solid HfO₂ from the Materials Project, solid V₉O₁₇ and solid V₈O₁₅ from the Materials Project.", "In that growth, with the Fermi level at the conduction-band bottom, the formation energies, in the order in which the acceptors would pin it, are −0.20 eV for interstitial O (2−), 2.31 eV for the Hf vacancy (4−), 0.61 eV for Hf on V (−), 6.37 eV for the V vacancy (5−), 4.59 eV for the Hf vacancy (3−, spin 1/2), 6.19 eV for O on Hf (4−), 6.76 eV for the V vacancy (4−, spin 1/2), 5.68 eV for O on Hf (3−, spin 1/2), 2.21 eV for interstitial O (−, spin 1/2), 8.20 eV for O on V (3−), 7.86 eV for O on Hf (2−), 8.64 eV for O on V (2−, spin 1/2), 10.11 eV for O on Hf (−, spin 1/2) and 10.56 eV for O on V (−). Where a defect costs more at a greater charge, by these energies it never takes that charge with the Fermi level in the gap. Interstitial O (2−) has 1 V at 1.62 Å, and one V atom has moved 1.0 Å towards it.", "The V₂O₇ vacancy (5+) and O on Hf (2+) are left out, since each doesn't hold that charge here, and takes electrons from the valence band or from distant atoms. O on Hf (6−), O on Hf (5−), O on V (5−), O on V (4−), Hf on O (2−), Hf on O (−) and V on O (−) are left out, since each doesn't hold that charge here, and gives electrons to the conduction band or to distant atoms. Whether a defect holds a charge was tested only in PBEsol or r²SCAN, so a state that is left out might be held with the Fermi level between r²SCAN's band edge and HSE06's. The n-type limit lies beyond r²SCAN's own band edge, so such a state could pin the Fermi level sooner. A hole or an electron in a wide orbital that is made of a band's own states is taken to move with that band's edge from r²SCAN to HSE06. The formation energies above include that change, which is 0.68 eV for O on V (4+, spin 3/2).", "A self-trapped electron in the perfect crystal, which isn't counted here, costs nothing with the Fermi level 0.27 eV below the conduction-band bottom, so by this method it pins the Fermi level there first."]}, "run_times": {"this_property": ["Our DFT code, HSE06 single point with band energies (40 atoms, 3×3×3 k-mesh, bands at 1 k-point): 2.8 min on 32 vCPUs (AMD EPYC).", "Our DFT code, r²SCAN single point with band energies (40 atoms, 32 k-points, bands at 4 k-points): 17 s on 4 vCPUs (AMD EPYC 9R45).", "Our DFT code, r²SCAN DFPT Γ-point phonons, permittivity and Born charges with their ground state (40 atoms, 3×3×3 k-mesh, further k-points of its own for the field's response): 12 min on 4 vCPUs (Intel Xeon Platinum 8259CL).", "pydefect, finite-size charge corrections, 154 runs: 1 to 4 s each on 4 vCPUs, summing to 5.9 min.", "Its runs, timed or not, include those on the perfect crystal, and any on an element, but not those behind its hull of competing phases."]}}